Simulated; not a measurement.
{"formula": "BaMoAsO6", "space_group": "P312", "property": "relaxed structure and formation energy", "method": {"name": "r²SCAN+U (U = 2.7 eV on Mo)", "program": "dft", "known_error": "On oxides and halides with a U in our tests, it missed measured formation enthalpies by 0.03 eV per atom and volumes by 1% on average. Its competing phases and elements may have used one too. Put on one zero, their energies agreed within 0.13 meV per atom in nine of ten, but about one magnetic run in fifty ended in another state."}, "notes": ["A learned potential took the relaxation's first steps, and DFT finished it. No distortion of lower symmetry was looked for, except any that an order of spins or orbitals brings, so the crystal may be unstable against one.", "The hull is built from a list of measured and predicted phases of these elements, in the same method. Most of those were relaxed by a learned potential and then loosely by DFT, which in a few left the potential's cell as it was.", "The energies of the metals with a U, and of O₂, F₂ and Cl₂, each have a shift that is fitted to measured formation enthalpies.", "The formation energy is relative to bcc Ba, Mo's fitted energy, black As (not its usual form) and O₂'s fitted energy.", "Our list of phases has no other structure of this formula, so none was compared.", "Its gap is called direct or indirect in the zone of the magnetic cell, which is twice as large as the crystal's primitive cell and folds its bands.", "The gap in r²SCAN+U may be too narrow, but a U on Mo or W can also open a gap in a crystal that is really a metal.", "r²SCAN+U can choose the wrong magnetic order, or give one to a crystal that really has none.", "A U can give moments to a compound with one d electron that really has none, as it does the metal SrVO₃, and VO₂, whose ions really pair."], "caution": "Some of these results are doubtful; see the notes after them.", "values": {"formation_energy_eV_per_atom": -2.184, "energy_above_hull_meV_per_atom": 54, "band_gap_eV": 1.97, "gap_is_direct": false, "least_direct_gap_eV": 2.06, "density_g_per_cm3": 5.13, "volume_Å3_per_atom": 14.54, "magnetic_order": "antiferromagnetic", "kind_of_order_is_decided_in_this_method": true, "net_moment_μB_per_formula_unit": 0.0, "dimensions_of_bonding": 3, "is_polar": false, "nearest_neighbours_Å": {"As–O": 1.84, "Mo–O": 1.97, "Ba–O": 2.72}, "neighbours": {"Ba": "6 O at 2.72 Å [BaO₆ octahedron, angles 83 to 100°; 6 more O at 3.55 Å]", "Mo": "6 O at 1.97 Å", "As": "6 O at 1.84 Å [AsO₆ octahedron, angles 80 to 103°]", "O": "1 As at 1.84 Å, 1 Mo at 1.97 Å (As–O–Mo 103°) and 1 Ba at 2.72 Å"}, "lowest_mixture_of_other_formulas": [{"formula": "BaAs2O6", "space_group": "P6_3/mcm", "share_of_atoms": 0.5, "formation_energy_eV_per_atom": -2.014, "structure_is_by_analogy": true}, {"formula": "BaMoO4", "space_group": "I4_1/a", "share_of_atoms": 0.333, "formation_energy_eV_per_atom": -2.666, "structure_is_from": "the Materials Project"}, {"formula": "MoO2", "space_group": "P4_2/mnm", "share_of_atoms": 0.167, "formation_energy_eV_per_atom": -2.052, "structure_is_from": "the Materials Project"}], "energy_above_that_mixture_meV_per_atom": 54}, "structure": {"cell": {"a": 5.158, "c": 5.677}, "sites": [["Ba", "1a", 0, 0, 0], ["Mo", "1d", "1/3", "2/3", 0.5], ["As", "1f", "2/3", "1/3", 0.5], ["O", "6l", 0.4106, 0.0175, 0.3107]], "relaxed_in": "r²SCAN+U (U = 2.7 eV on Mo)", "before_relaxation": {"source": "a calculated one from the Alexandria database", "space_group": "P312", "cell": {"a": 5.239, "c": 5.753}, "sites": [["Ba", "1a", 0, 0, 0], ["Mo", "1d", "1/3", "2/3", 0.5], ["As", "1f", "2/3", "1/3", 0.5], ["O", "6l", 0.4088, 0.0172, 0.3098]]}}, "notes_on_the_results": {"notes": ["Through its 6 O, Ba shares corners with 6 Mo and 6 As. Through its 6 O, Mo shares edges with 3 As, and corners with 6 Ba. Through its 6 O, As shares edges with 3 Mo, and corners with 6 Ba.", "Occupations of the d shells' natural orbitals, out of 1 for each spin, with U = 2.7 eV on Mo: Mo, majority 0.95, 0.40 × 2, 0.33 × 2 and minority 0.38 × 2, 0.30 × 2, 0.17.", "The electrons with a U may settle in several states, and this is the lowest that a search found in this cell."]}, "run_times": {"relaxation_and_ground_state": ["The learned potential PET-MAD, first guess at the structure, which DFT may not use (9 atoms): 12 s on 4 vCPUs (AMD EPYC).", "r²SCAN+U single point, 11 runs: from 7 s (9 atoms, 4×4×4 k-mesh, light settings) to 27 s (9 atoms, 8×8×8 k-mesh, spin-polarised) on 4 vCPUs (AMD EPYC), summing to 2.9 min.", "r²SCAN+U single point (18 atoms, 256 k-points, spin-polarised): 32 s on 16 vCPUs (AMD EPYC).", "r²SCAN+U search for the lowest filling of the orbitals, 2 runs (spin-polarised, light settings): 12 s (18 atoms, 12 k-points) and 71 s (9 atoms, 3×3×3 k-mesh) on 4 vCPUs (AMD EPYC).", "r²SCAN+U relaxation (9 atoms, 81 k-points, spin-polarised, 7 steps): 20 s on 4 vCPUs (AMD EPYC).", "r²SCAN+U single point with band energies, 2 runs (18 atoms, 256 k-points, spin-polarised): 37 s (bands at 28 k-points) and 43 s (bands at 78 k-points) on 16 vCPUs (AMD EPYC).", "Together these used 49 vCPU-minutes."]}}